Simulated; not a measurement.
{"property": "binding of a point defect to a dislocation", "host": "AlN", "host_structure": "wurtzite", "dislocation": "threading mixed (a+c) dislocation", "burgers_vector": "1/3⟨11-23⟩, 5.87 Å long", "line": "[0001]", "glide_plane": "{1-100}", "form": "a bonding that the learned potential proposed, split or spread over 8 Å", "defect": "interstitial C", "series": ["Interstitials at the threading mixed (a+c) dislocation in AlN, by defect", "Interstitial C at the dislocations of AlN, by dislocation"], "definition": "The defect's energy in the perfect crystal less that at its best place found at the core, each over the same cell without it, so that a positive value means attraction. The defect is defined by the atoms added and removed, and may take any shape. The main value has the Fermi level at the middle of each method's own gap, and on each side the charge that HSE06 makes stable there, among those found. The cores' own bands keep their filling.", "cell": "A periodic cell of 672 atoms, 10.0 Å long along the line, has two straight dislocations of opposite sign. Each lies 17 Å from the nearest other, and the cell was strained to cancel its mean stress, except along the line. One dislocation takes the defect.", "method": "Plane-wave PAW DFT in our DFT code, at 0 K, with no vibrations or spin–orbit coupling. Every run has a cutoff of 330 eV (the middle of its fade, and below the program's default for many elements) and Gaussian smearing of 0.01 eV. r²SCAN relaxed the structures, at its own lattice. The values in HSE06 and a dielectric-dependent r²SCAN hybrid (23.6% exact exchange, which is 1/ε∞ in r²SCAN) are single points on those. Each supercell's energy follows our DFT code's search for lower electronic states, magnetic ones included. The reference is a perfect supercell of 672 atoms with the same length along the line. Forces are under 0.02 eV/Å, at the k-point (¼, ¼, ¼). Charged cells have Kumagai and Oba's correction, with r²SCAN's static permittivity (a mean of 8.2), and the two cells are aligned by the potential at the atoms farthest from the cores. A charge counts only where our own test finds its carriers bound to the defect, and not spread through the cell or along a core. A carrier that only a hybrid's own relaxation would trap is missed.", "search": "At the core the learned potential PET-MAD made 96 relaxations, from unlike hollows and other places and from random leaps. At each charge of the main search another learned potential relaxed 76 starts. In 232 more in all, the interstitial had changed places with a near atom. DFT relaxed 24 structures: the lowest of those, and at other charges its own lowest. The perfect crystal was searched likewise, with 33 in DFT, some from forms that were found in another supercell.", "known_errors": "This kind of calculation missed its small check against measurements. In Si, r²SCAN binds neutral O 44% and neutral B 90% more strongly than measured, and neutral Au 53% more weakly, though measurements average over sites. A weaker check of sites, mostly against images of nitride alloys, passed with 9 of 10: in eight cases in GaN, AlN and diamond (four from one experiment) r²SCAN puts the solute on the observed side of the core, as its size alone would, and in GaN it picks the dislocation that gathers more Al, but not the one that gathers more Mg. Binding energies in other hosts, and the charge levels, are unchecked. In 15 repeats, a cell with 1.8 times the atoms changed r²SCAN's binding by 0.025 eV (3%) on average, and by up to 0.08 eV (20%) for a charged dopant in GaAs. In 5, a longer line changed it by 0.016 eV (1%) on average. In 29 random cases, two searches from different seeds, one twice as wide and neither with exchanges of atoms, gave main values within 0.05 eV in 25. For a vacancy and an interstitial in SiC they differed by 0.6 and 0.7 eV (19 and 66%). In 6 cases the energy at some charge differed by over 0.1 eV, so the other charges and the levels are less sure. On 67 bindings in 14 semiconductors, r²SCAN in VASP differed by 0.024 eV (2%) on average, and at most by 0.18 eV (43%), for Cu in InP. That leaves out five in which VASP ended in another spin state, and those in which it gave no value. In 58 tests of r²SCAN, PBEsol and RPBE on small cells, these settings gave forces within 0.5% of those at 600 eV with the default cores.", "charge": {"in_the_perfect_crystal": 1}, "binding_energy_eV": {"r²SCAN": 4.94, "HSE06": 4.86, "dielectric-dependent r²SCAN hybrid": 4.81}, "by_charge": {"+4": {"r²SCAN at the core": "not calculated", "r²SCAN in the perfect crystal": "3 N at 1.38 Å, 0.0 μB"}, "+3": {"r²SCAN at the core": "not calculated", "r²SCAN in the perfect crystal": "3 N at 1.47 Å, 1.0 μB, and metastable, as freeing carriers to a band gains 0.65 eV"}, "+2": {"r²SCAN at the core": "2 N at 1.36–1.37 Å, 0.0 μB", "r²SCAN in the perfect crystal": "1 N at 1.18 Å, 0.0 μB", "binding_eV": {"r²SCAN": 5.41, "HSE06": 5.58}}, "+1": {"r²SCAN at the core": "2 N at 1.45–1.47 Å, 1.0 μB", "r²SCAN in the perfect crystal": "1 N at 1.24 Å, 1.0 μB", "binding_eV": {"r²SCAN": 4.66, "HSE06": 4.75}}, "0": {"r²SCAN at the core": "2 N + 1 Al at 1.56–1.93 Å, 0.0 μB", "r²SCAN in the perfect crystal": "1 N at 1.31 Å, 2.0 μB", "binding_eV": {"r²SCAN": 4.69, "HSE06": 4.86}}, "−1": {"r²SCAN at the core": "1 N at 1.44 Å, 1.0 μB", "r²SCAN in the perfect crystal": "1 N + 2 Al at 1.43–1.88 Å, 1.0 μB", "binding_eV": {"r²SCAN": 5.45, "HSE06": 5.38}}, "−2": {"r²SCAN at the core": "1 N + 1 Al at 1.54–1.89 Å, 0.0 μB", "r²SCAN in the perfect crystal": "4 Al at 1.89–1.94 Å, 0.0 μB", "binding_eV": {"r²SCAN": 6.11, "HSE06": 6.05}}}, "charge_levels": {"about": "Transitions between the charges that count, in eV above the perfect crystal's valence edge, so with no shallow, hydrogen-like ones. HSE06 has only the charges that r²SCAN makes stable, or nearly so, in or near its gap, at the core or in the crystal. The core's are given only within the window in which the clean core stays neutral, as judged by the clean array's bands and by opening or forming a bond to trap two carriers, with like trials of one. Here it's narrowed by a deeper trap, which separate runs found by relaxing a guest's charged form without the guest.", "r²SCAN": {"crystal's_gap": 4.91, "in_the_perfect_crystal": {"+4/+2": 0.04, "+2/+1": 1.46, "+1/0": 2.2, "0/−1": 3.11, "−1/−2": 3.68}, "window": [0.9, 3.23], "at_the_core": {"+2/0": 2.19, "0/−1": 2.35, "−1/−2": 3.02}, "binding_eV_with_the_Fermi_level_at_the_window's_ends": [5.41, 5.66]}, "HSE06": {"crystal's_gap": 5.59, "in_the_perfect_crystal": {"+4/+2": 0.77, "+2/+1": 2.06, "+1/0": 2.8, "0/−1": 3.63, "−1/−2": 4.2}, "window": [1.35, 3.78], "at_the_core": {"+2/0": 2.79, "0/−1": 3.1, "−1/−2": 3.53}, "binding_eV_with_the_Fermi_level_at_the_window's_ends": [5.58, 5.63]}}, "by_place": {"about": "r²SCAN's binding at each unlike place that it relaxed, with the charge 0 there and in the perfect crystal.", "columns": ["x from the core's middle (Å)", "y", "the clean site's volume (% over the crystal's)", "nearest atoms", "binding (eV)"], "rows": [[-0.2, 3.0, -0.8, "2 N + 1 Al at 1.56–1.93 Å, with 0 μB, for 2 in the crystal", 4.69], [1.8, -2.8, 8.6, "1 N at 1.34 Å, with 0 μB, for 2 in the crystal", 4.42], [-0.3, -3.2, 11.5, "2 N at 1.55–1.65 Å, with 0 μB, for 2 in the crystal", 4.38], [-0.8, -2.7, 10.1, "1 N at 1.36 Å, with 0 μB, for 2 in the crystal", 4.17], [-0.8, -3.4, 11.5, "2 N at 1.35–1.41 Å, with 0 μB, for 2 in the crystal", 4.14], [0.5, -3.4, 9.5, "2 N at 1.35–1.41 Å, with 0 μB, for 2 in the crystal", 4.14]]}, "structures_in_r²SCAN": {"about": "Of the main states. Atoms are given in Å from the guest, with z along the line, and at the core y normal to {1-100}. The crystal's nearest neighbours are 1.89 Å apart. An interstitial's clean site is the six nearest atoms of the clean cell. A Löwdin charge depends on its basis, and suits only a comparison of the two places.", "clean_core": {"period_ang": 4.98, "in_4.98_ang_of_line": {"rings_of_3_4_5_or_7_atoms": {"4": 2}, "atoms_without_their_four_usual_neighbours": {"Al bonded to 3 N": 2, "N bonded to 3 Al": 2}}, "shortest_and_longest_bonds_ang": {"Al–N": [1.78, 2.21]}, "least_and_greatest_bond_angle_deg": [82, 145]}, "at_the_core": {"ang_from_the_core's_middle": 3.0, "side": "the extra half-plane's (compressed)", "clean_site's_Voronoi_volume_percent_over_the_crystal's": -0.8, "electron's_potential_energy_at_the_clean_site_over_the_far_atoms'_eV": 0.07, "nearest_atoms": "2 N + 1 Al at 1.56–1.93 Å", "host_atoms_that_moved_over_0.3_bonds": 0, "Lowdin_charge_e": -0.41, "moment_added_to_the_cell_muB": 0.0, "atoms": ["C 0.00 0.00 0.00", "N -1.00 -1.17 -0.27", "N 0.03 1.08 -1.14", "Al 1.40 -1.21 0.56", "Al 0.13 1.25 1.60", "Al -1.34 2.13 -0.36", "Al -2.55 -0.46 0.35", "Al -0.90 -1.32 -2.11", "N 1.61 2.16 0.83", "Al 1.66 2.09 -1.00", "N 2.96 -0.44 0.06", "N -1.41 2.23 1.47", "N 1.28 -1.27 2.43", "Al -0.71 -2.90 0.58", "N 1.01 -0.98 -2.70", "N 1.03 -2.90 -0.25", "N -2.85 1.15 -0.62", "Al 0.32 1.04 -3.03", "Al -0.62 -0.98 3.05", "N -2.36 -0.54 2.22", "Al 2.77 -0.51 -1.81"]}, "in_the_perfect_crystal": {"host_atoms_that_moved_over_0.3_bonds": 1, "Lowdin_charge_e": -0.19, "moment_added_to_the_cell_muB": 1.0, "guest's_Hirshfeld_moment_muB": 0.26, "charge_correction_eV": 0.06, "atoms": ["C 0.00 0.00 0.00", "N -0.01 0.98 -0.76", "Al 1.81 -0.62 0.42", "Al -1.81 -0.62 0.42", "Al 0.00 2.57 0.28", "Al 0.00 0.57 -2.62", "Al 0.00 0.46 2.76", "N 1.60 -0.45 2.26", "N -1.60 -0.45 2.26", "N 1.60 -2.30 -0.33", "N -1.60 -2.30 -0.33", "N 0.00 2.27 2.13", "Al 0.00 -3.14 0.27", "N 3.12 0.46 -0.32", "N -3.13 0.46 -0.32", "N 1.56 -0.42 -2.85", "N -1.56 -0.42 -2.85"]}}, "run_times": ["r²SCAN relaxation of the host alone in the dipole's cell, with a search for lower electronic states, in our DFT code (672 atoms): 486 s on 16 vCPUs (AMD EPYC).", "a search of a defect's sites and shapes, with the learned potential PET-MAD, 2 runs (672 atoms): 343 to 769 s each on 16 vCPUs (AMD EPYC, Intel Xeon).", "r²SCAN relaxation of the defect in the dipole's cell, with a search for lower electronic states, in our DFT code, 24 runs (673 atoms): 24 to 98 s each on one H100.", "relaxations with a learned potential, and not DFT, 22 runs (673 atoms): 8 to 50 s each on one shared H100.", "r²SCAN relaxation of the host after the guest has left, in the dipole's cell, with a search for lower electronic states, in our DFT code, 10 runs (672 atoms): 23 to 31 s each on one H100.", "HSE06 single point of the defect in the dipole's cell, with a search for lower electronic states, in our DFT code, 5 runs (673 atoms): 38 to 41 s each on one H100.", "HSE06 single point of the host alone in the dipole's cell, with a search for lower electronic states, in our DFT code (672 atoms): 36 s on one H200.", "r²SCAN relaxation of carriers that the clean core traps, in the dipole's cell, with a search for lower electronic states, in our DFT code, 10 runs (672 atoms): 602 to 3,922 s each on 16 vCPUs (AMD EPYC, Intel Xeon).", "HSE06 single point of carriers that the clean core traps, in the dipole's cell, with a search for lower electronic states, in our DFT code, 2 runs (672 atoms): 37 to 50 s each on one H200.", "r²SCAN relaxation of the host after the guest has left, in the dipole's cell, with a search for lower electronic states, in our DFT code (672 atoms): 1,086 s on 16 vCPUs (Intel Xeon).", "HSE06 single point of carriers that the clean core traps, in the dipole's cell, with a search for lower electronic states, in our DFT code, 4 runs (672 atoms): 1,436 to 2,015 s each on 32 vCPUs (Intel Xeon).", "dielectric-dependent r²SCAN hybrid single point of the defect in the dipole's cell, with a search for lower electronic states, in our DFT code (673 atoms): 53 s on one H100.", "dielectric-dependent r²SCAN hybrid single point of the host alone in the dipole's cell, with a search for lower electronic states, in our DFT code (672 atoms): 53 s on one H200.", "r²SCAN relaxation of the host alone in the perfect supercell, with a search for lower electronic states, in our DFT code (672 atoms): 371 s on 16 vCPUs (AMD EPYC).", "r²SCAN relaxation of the defect in the perfect supercell, with a search for lower electronic states, in our DFT code, 33 runs (673 atoms): 23 to 179 s each on one H100.", "HSE06 single point of the defect in the perfect supercell, with a search for lower electronic states, in our DFT code, 6 runs (673 atoms): 39 to 46 s each on one H100.", "HSE06 single point of the host alone in the perfect supercell, with a search for lower electronic states, in our DFT code (672 atoms): 45 s on one H200.", "dielectric-dependent r²SCAN hybrid single point of the defect in the perfect supercell, with a search for lower electronic states, in our DFT code (673 atoms): 60 s on one H100.", "dielectric-dependent r²SCAN hybrid single point of the host alone in the perfect supercell, with a search for lower electronic states, in our DFT code (672 atoms): 54 s on one H200."]}